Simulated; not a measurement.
{"reaction": "Mg(acac)2(OMe2) → Mg(acac)2 + Me2O", "what": "Loss of OMe2 from bis(acetylacetonato)(dimethyl ether)magnesium as a neutral molecule, in the gas", "ligands": {"acac": "acetylacetonato", "OMe2": "dimethyl ether"}, "about": "Each species is calculated as one uncharged molecule in vacuum, in its lowest form found, whatever its form in a real solid, liquid or vapour. Molecules are chosen to fill series, and some have never been made.", "series": ["Loss of L from Mg(acac)2L as a neutral molecule, in the gas"], "method": {"program": "The DFT code, in Gaussian basis sets, with all electrons and scalar relativity (X2C).", "structures": "Shapes, conformers and spins were searched with the learned potential OrbMol-v2. The lowest few of each spin were then relaxed in PBE0-D3(BJ), which also gave the harmonic vibrations. That used x2c-TZVPPall on C and H, and the energies' basis on other atoms.", "energies": "Single points on those structures, each with a search for lower electronic states, in x2c-TZVPPall (quadruple zeta from K on) with added diffuse functions, and with no counterpoise correction. Open shells are unrestricted, and so is a singlet where that lowers it. Each species has the spin that is lowest in ωB97M-V, which is the main method. ωB97M(2) is a double hybrid.", "CCSD(T)": "On restricted Hartree–Fock orbitals, in x2c-TZVPPall, plus MP2's change on going to x2c-QZVPPall with added diffuse functions. Hf to Hg instead have cc-pwCVTZ-PP and cc-pwCVQZ-PP, with core potentials. The valence is correlated, with any shells just under it, and the rest is frozen. It isn't extrapolated to a complete basis.", "thermal_terms": "An ideal gas at 1 bar, of rigid rotors with PBE0-D3(BJ)'s unscaled harmonic vibrations. The entropy of modes under about 100 cm⁻¹ is damped by Grimme's formula. Only one conformer counts, so entropies and free energies of floppy molecules are rough. All the methods share these terms, and the spin–orbit shift.", "charges_and_bond_orders": "Intrinsic charges and spin populations come from the DFT code's own form of intrinsic atomic orbitals, and bond orders are Wiberg–Mayer indices in similar orbitals.", "spin_orbit_coupling": "Only degenerate radicals' first-order lowering is counted, from their PBE0 orbitals, or for a free atom from the DFT code's built-in PBE atom."}, "check_against_measurements": "This reaction counts as unchecked, as the check had too few cases like it. On 25 measured binding enthalpies of neutral ligands (mostly CO on transition metals, and amines and ethers on group 13), ωB97M-V is off by a mean of 13 kJ/mol (12%), and misses the marks that were set beforehand.", "check_of_the_search": "Of 139 random reactions that were searched again, with 2.5 times the effort and other random starts, 0 of 263 species and 2 of 32 saddles came out over 4 kJ/mol lower. The largest fall in a barrier was 41 kJ/mol (13%). The reaction enthalpies moved by a mean of 0.1 kJ/mol (0.04%). That leaves out 1 whose repeat hadn't ended.", "products_less_reactants": {"enthalpy_at_298_K_kJ_per_mol": {"ωB97M-V": 45.2, "PBE0-D3(BJ)": 40.3, "r²SCAN-D4": 44.3, "ωB97M(2)": 46.1, "CCSD(T)": 47.3}, "agreement": "The 5 values agree on its sign. They span 7 kJ/mol, or 15% of ωB97M-V's.", "its_parts_kJ_per_mol": {"ωB97M-V electronic energy": 51.7, "spin–orbit shift": 0.0, "PBE0-D3(BJ) zero-point energy": -4.7, "heating to 298 K": -1.7}, "PBE0-D3(BJ)_entropy_at_298_K_J_per_mol_K": 144, "ωB97M-V_Gibbs_energy_at_1_bar_kJ_per_mol": {"298 K": 2, "500 K": -29, "700 K": -60}, "D3(BJ)_dispersion's_part_of_PBE0's_value_kJ_per_mol": 17.0}, "the_broken_bond_in_PBE0-D3(BJ)": {"ligand": "OMe2", "distances_Å": {"Mg–O": 2.124}, "bond_order": 0.1, "relaxed_force_constant_N_per_m": 57, "ligand's_intrinsic_charge_e": 0.03, "ligand's_Bader_charge_e": 0.01, "electronic_energy_to_part_the_unrelaxed_fragments_kJ_per_mol": 91, "their_relaxation_afterwards_kJ_per_mol": {"the rest": -43, "the ligand": -2}}, "ceilings_on_the_rate": {"method": "A rough ceiling, as no path was searched: the equilibrium constant, times the rate at which the two products would rejoin if every collision of hard spheres 5 Å across did so, and at most kT/h. A barrier to rejoining, a change of spin or the need to line up makes the real rate lower, perhaps by powers of ten. It's the forward rate alone, in the high-pressure limit, so a small molecule at a reactor's pressure can be far slower, and a surface far faster. The rates aren't checked against measurements, and an error of 10 kJ/mol changes one 8-fold at 300 °C. The methods share their entropies, whose error can be tenfold too, and isn't in the spread.", "200 °C": {"log10_of_the_rate_per_s": {"ωB97M-V": 12.6, "PBE0-D3(BJ)": 13.0, "r²SCAN-D4": 12.7, "ωB97M(2)": 12.5, "CCSD(T)": 12.3}, "spread_across_methods_in_powers_of_ten": 0.7, "at the cap that kT/h sets": ["PBE0-D3(BJ)"], "in_ωB97M-V": {"set_by": "the products' parting", "ΔH_kJ_per_mol": 42, "log10_of_the_prefactor_of_exp(−ΔH/RT)_per_s": 17.2}}, "300 °C": "In every method it's at the cap that kT/h sets, 10^13.1 per s, so the energies don't limit it.", "400 °C": "In every method it's at the cap that kT/h sets, 10^13.1 per s, so the energies don't limit it."}, "species": [{"species": "Mg(acac)2(OMe2)", "name": "bis(acetylacetonato)(dimethyl ether)magnesium", "formula": "C12H20MgO5", "spin": "singlet", "starts_relaxed": {"by the learned potential": 48, "by DFT, until clearly higher": 4}, "in_PBE0-D3(BJ)": {"bonds_to_the_centre": [{"ligand": "acac", "count": 2, "binds": "by 2 of its 2 possible donor atoms", "distances_Å": {"Mg–O": [1.976, 2.003]}, "sum_of_those_bonds'_orders": 0.29, "ligand's_intrinsic_charge_e": -0.84}, {"ligand": "OMe2", "count": 1, "distances_Å": {"Mg–O": 2.124}, "bond_order": 0.1, "relaxed_force_constant_N_per_m": 57, "ligand's_intrinsic_charge_e": 0.03}], "angles_degrees": {"O–Mg–O": [88, 93, 113, 115, 132, 176]}, "centre's_charge_e": {"intrinsic": 1.65, "Bader": 1.78}, "dipole_moment_D": 2.71, "highest_filled_level_eV": -6.18, "orbital_gap_eV": 5.44, "zero_point_energy_kJ_per_mol": 808.8, "entropy_at_298_K_J_per_mol_K": 668, "strongest_harmonic_infrared_bands_[cm⁻¹,km/mol]": [[496, 166], [1451, 248], [1547, 493], [1573, 880], [1664, 1076]], "atoms_Å": "Mg 0.000 0.000 0.000; C -1.980 3.812 -0.321; C -1.284 2.554 -0.760; O -0.892 1.786 0.159; C -1.115 2.315 -2.129; C -0.484 1.179 -2.651; C -0.356 1.037 -4.141; O -0.001 0.239 -1.962; H -2.849 3.543 0.283; H -1.310 4.387 0.321; H -2.298 4.432 -1.157; H -1.495 3.050 -2.824; H -0.857 0.118 -4.453; H -0.777 1.881 -4.683; H 0.699 0.927 -4.399; C -2.473 -2.435 2.511; C -1.328 -2.074 1.609; O -1.284 -0.875 1.221; C -0.400 -3.065 1.262; C 0.708 -2.840 0.435; C 1.635 -3.983 0.134; O 1.002 -1.732 -0.090; H -3.411 -2.229 1.991; H -2.453 -3.478 2.824; H -2.449 -1.790 3.392; H -0.548 -4.061 1.654; H 2.642 -3.725 0.467; H 1.682 -4.125 -0.948; H 1.327 -4.913 0.609; C 1.649 1.989 1.786; O 1.699 0.846 0.953; C 3.016 0.355 0.791; H 2.256 2.795 1.359; H 2.028 1.743 2.783; H 0.612 2.306 1.842; H 2.957 -0.525 0.155; H 3.647 1.119 0.327; H 3.438 0.079 1.762"}}, {"species": "Mg(acac)2", "name": "bis(acetylacetonato)magnesium", "formula": "C10H14MgO4", "spin": "singlet", "starts_relaxed": {"by the learned potential": 32, "by DFT, until clearly higher": 1}, "in_PBE0-D3(BJ)": {"bonds_to_the_centre": [{"ligand": "acac", "count": 2, "binds": "by 2 of its 2 possible donor atoms", "distances_Å": {"Mg–O": [1.942, 1.942]}, "sum_of_those_bonds'_orders": 0.32, "ligand's_intrinsic_charge_e": -0.83}], "angles_degrees": {"O–Mg–O": [93, 118]}, "centre's_charge_e": {"intrinsic": 1.66, "Bader": 1.77}, "dipole_moment_D": 0.0, "highest_filled_level_eV": -6.64, "orbital_gap_eV": 5.39, "zero_point_energy_kJ_per_mol": 594.4, "entropy_at_298_K_J_per_mol_K": 547, "strongest_harmonic_infrared_bands_[cm⁻¹,km/mol]": [[547, 156], [1452, 447], [1520, 630], [1573, 917], [1651, 1184]], "atoms_Å": "Mg 0.000 0.000 0.000; C -1.917 2.433 2.884; C -1.479 1.197 2.156; O -0.734 1.383 1.150; C -1.909 -0.053 2.619; C -1.576 -1.283 2.035; C -2.111 -2.546 2.641; O -0.843 -1.427 1.013; H -2.450 3.083 2.188; H -1.032 2.980 3.217; H -2.553 2.216 3.739; H -2.544 -0.071 3.492; H -1.272 -3.189 2.917; H -2.732 -2.364 3.515; H -2.689 -3.083 1.887; C 4.027 -0.095 -1.298; C 2.530 -0.033 -1.365; O 1.925 -0.063 -0.254; C 1.909 0.052 -2.618; C 0.524 0.116 -2.825; C 0.000 0.206 -4.227; O -0.348 0.107 -1.908; H 4.389 0.743 -0.698; H 4.321 -1.009 -0.778; H 4.495 -0.068 -2.280; H 2.545 0.069 -3.491; H -0.595 1.116 -4.325; H 0.792 0.207 -4.973; H -0.672 -0.635 -4.408"}}, {"species": "Me2O", "name": "dimethyl ether", "formula": "C2H6O", "smiles": "COC", "spin": "singlet"}], "run_times": ["search over shapes, conformers and spins, with the learned potential OrbMol-v2, 3 runs (9 to 38 atoms): 13 to 566 s each on 4 vCPUs (AMD EPYC).", "PBE0-D3(BJ) relaxations and vibrations, in the DFT code, 2 runs (29 to 38 atoms): 224 to 1,084 s each on 16 vCPUs (AMD EPYC).", "single points in four functionals, with PBE0's charges and bond orders, in the DFT code, 2 runs (29 to 38 atoms): 150 to 317 s each on 16 vCPUs (AMD EPYC).", "PBE0-D3(BJ) relaxations and vibrations, in the DFT code (9 atoms): 11 s on 4 vCPUs (AMD EPYC).", "single points in four functionals, with PBE0's charges and bond orders, in the DFT code (9 atoms): 22 s on 4 vCPUs (AMD EPYC).", "CCSD(T) in a triple-zeta basis, and MP2 in a quadruple-zeta one, in the DFT code, 2 runs (29 to 38 atoms): 49 to 142 s each on one H200.", "CCSD(T) in a triple-zeta basis, and MP2 in a quadruple-zeta one, in the DFT code (9 atoms): 9 s on 8 vCPUs (AMD EPYC).", "PBE0-D3(BJ) single points of the two unrelaxed fragments, in the DFT code (29 atoms): 21 s on 16 vCPUs (AMD EPYC)."]}